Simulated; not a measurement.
{"formula": "CsEuBr3", "space_group": "Pnma", "property": "surface energy and band edges", "of": {"face": "(0 0 1)", "termination": "2 Br, with Br at 1.02 Å beneath it as cut"}, "method": {"name": "r²SCAN+rVV10 on a slab, with HSE06 for the band edges that are marked so", "program": "our DFT code", "known_error": "Magnets with a gap are untested, and on ten faces of other crystals ionisation energies were on average 0.8 eV too low in r²SCAN and 0.4 eV off in HSE06, and up to 1.7 and 1.1 too low."}, "notes": ["The slab was started in the crystal's magnetic order, and no other was tried at the face.", "The moments are sizes, for each element's outermost atoms, however deep those lie. Each is within a sphere whose radius is about 0.4 of its atom's shortest bond, so a change in that bond at the face changes the value by that alone.", "The cut breaks 8.2 Cs–Br (3.65 to 4.44 Å) and 4.1 Eu–Br (2.98 Å) bonds per nm², for the two new faces together.", "The slab's atoms weren't shaken in DFT, so any distortion that orders the orbitals at the face may have been missed. In our tests with a U on six faces whose ions have a choice of orbitals, shaking lowered two surface energies, by 12 and 23%.", "The slab is bare and stoichiometric. A learned potential (PET-OMat) chose its cut and starting positions, from which r²SCAN+rVV10 relaxed it, with its middle held. A reconstruction may have been missed.", "The remaining notes are on the crystal's structure and ground state.", "r²SCAN can make the volume of a compound of divalent Eu 5% too small.", "r²SCAN puts europium's filled 4f states too high, so the real gap may be much wider than r²SCAN's.", "r²SCAN+rVV10 can choose the wrong magnetic order, or give one to a crystal that really has none."], "caution": "The crystal's structure or ground state is in some doubt; see the notes after the results.", "values": {"surface_energy_J_per_m2": 0.32, "ionisation_energy_eV": 3.48, "electron_affinity_eV": 2.14, "ionisation_energy_hse06_eV": 5.27, "electron_affinity_hse06_eV": 1.95, "gap_at_face_eV": 1.34, "tensile_surface_stress_averaged_over_directions_N_per_m": 0.0, "outer_atoms_move_out_from_slab_middle_A": {"Br": -0.1}, "moment_within_spheres_of_topmost_atoms_μB": {"Eu": 6.88}, "their_moment_within_spheres_in_the_crystal_μB": {"Eu": 6.89}}, "structure": {"cell": {"a": 8.345, "b": 11.693, "c": 8.01}, "sites": [["Cs", "4c", 0.0612, 0.25, 0.4818], ["Eu", "4a", 0, 0, 0], ["Br", "4c", 0.4924, 0.25, 0.5681], ["Br", "8d", 0.1998, 0.5352, 0.6959]], "relaxed_in": "r²SCAN+rVV10", "starting_structure": "a measured one from the Crystallography Open Database", "slab": {"atoms": 60, "thickness_A": 24.0, "surface_cell": {"a": 8.34, "b": 11.69, "gamma": 90.0}}}, "ground_state": {"method": "r²SCAN+rVV10", "program": "our DFT code", "energy_above_hull_meV_per_atom": 19, "magnetic_order": "ferromagnetic", "kind_of_order_is_decided_in_this_method": false}, "notes_on_the_results": {"notes": ["The band edges in HSE06 rest on its gap for the crystal, of 3.32 eV. With divalent europium this gap depends on the code: VASP's is usually about 0.3 eV narrower than our DFT code's.", "The remaining notes are on the crystal's structure and ground state.", "The magnetic order is undecided, since the lowest states are too close to rank with confidence.", "The gap depends on the order: in r²SCAN+rVV10 and on the same k-points, another state, with opposed spins and no net moment, has a gap that is 0.08 eV wider."]}, "run_times": {"this_property": ["The learned potential PET-OMat, first guess at the structure, which DFT may not use (20 atoms): 11 s on 4 vCPUs (AMD EPYC).", "The learned potential PET-OMat, screening and relaxations of candidate slabs, 4 runs (at most 96 atoms): from 38 s (1 face) to 5.5 min (12 faces) on 16 vCPUs (AMD EPYC), summing to 8.3 min.", "Our DFT code, r²SCAN+rVV10 single point, 16 runs (spin-polarised): from 14 s (20 atoms, 3×3×3 k-mesh) to 1.8 min (60 atoms, 6 k-points, cell with vacuum) on 16 vCPUs (AMD EPYC), summing to 12 min.", "Our DFT code, r²SCAN+rVV10 relaxation in a fixed cell, 8 runs (4 k-points, spin-polarised, cell with vacuum): from 34 s (20 atoms, 4 steps) to 2.0 min (60 atoms, 5 steps) on 16 vCPUs (AMD EPYC), summing to 11 min.", "Our DFT code, r²SCAN+rVV10 single point with band energies, 5 runs (spin-polarised): from 14 s (20 atoms, 12 k-points, bands at 1 k-point) to 5.9 min (60 atoms, 6 k-points, bands at 14 k-points, cell with vacuum) on 16 vCPUs (AMD EPYC), summing to 17 min.", "Our DFT code, HSE06 single point with band energies (20 atoms, 12 k-points, bands at 1 k-point, spin-polarised): 35 s on 32 vCPUs (AMD EPYC).", "Our DFT code, HSE06 single point, 4 runs (4 k-points, spin-polarised, cell with vacuum): from 70 s (20 atoms) to 4.2 min (40 atoms) on 16 vCPUs (AMD EPYC), summing to 11 min.", "Together these used 16 vCPU-hours.", "These runs were for 4 cuts of its faces together."]}}